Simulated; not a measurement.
{"formula": "NbRh3Ga2", "space_group": "P4/mmm", "property": "electric field gradients and quadrupole couplings", "method": {"name": "r²SCAN", "program": "dft", "known_error": "In our tests on 74 crystals, 83 quadrupole couplings of various elements lay typically 10% from the measured ones, and within 25% four times in five, though small ones can be far off."}, "notes": ["The gradients are for atoms at rest. Vzz is the tensor's principal value of largest size. A coupling is the size of eQVzz/h, for the isotope's tabulated quadrupole moment Q (Stone, IAEA, INDC(NDS)-0833, 2021). A site's number counts its element's sites in the structure's order."], "caution": "Some of these results are doubtful; see the notes after them.", "structure": {"cell": {"a": 2.909, "c": 10.072}, "sites": [["Nb", "1a", 0, 0, 0], ["Rh", "1d", 0.5, 0.5, 0.5], ["Rh", "2h", 0.5, 0.5, 0.1905], ["Ga", "2g", 0, 0, 0.3423]], "relaxed_in": "r²SCAN", "starting_structure": "a calculated one from the Alexandria database"}, "values": {"sites": {"Nb": {"Vzz_1e21_V_per_m2": -0.13, "asymmetry": 0.0, "isotope": "93Nb", "quadrupole_coupling_size_MHz": 0.984, "highest_NQR_line_MHz": 0.164}, "Rh1": {"Vzz_1e21_V_per_m2": 1.21, "asymmetry": 0.0}, "Rh2": {"Vzz_1e21_V_per_m2": 0.5, "asymmetry": 0.0}, "Ga": {"Vzz_1e21_V_per_m2": -1.52, "asymmetry": 0.0, "Vzz_axis": "along c", "isotope": "69Ga", "quadrupole_coupling_size_MHz": 6.29, "highest_NQR_line_MHz": 3.15}}}, "ground_state": {"method": "r²SCAN", "program": "dft", "energy_above_hull_meV_per_atom": 13, "magnetic_order": "none"}, "notes_on_the_results": {"notes": ["By Löwdin's projections, Ga's p orbital along the axis of Vzz holds 0.79 electrons, and the two across it 0.72 each on average. These counts move charge from anions to cations, so they compare only between sites with like neighbours, and to about 0.03 electron. In our tests an imbalance of under 0.2 electron followed the gradient poorly.", "At Nb, Rh1 and Rh2, a coarser mesh of k-points may change the gradient by up to a quarter, or by 0.04 × 10²¹ V/m² where it is small."]}, "run_times": {"this_property": ["r²SCAN single point with electric field gradients (6 atoms, 4,704 k-points): 12 s on 16 vCPUs (AMD EPYC).", "r²SCAN single point with electric field gradients (6 atoms, 2,312 k-points): 24 s on 4 vCPUs (AMD EPYC).", "r²SCAN single point (6 atoms, 1,014 k-points): 14 s on 4 vCPUs (AMD EPYC).", "Together these used 5.7 vCPU-minutes."]}}